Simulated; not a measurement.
{"formula": "La2Rh3AuGe4", "space_group": "P-4m2", "property": "Bader charges", "method": {"name": "r²SCAN, with Bader's analysis of the density", "program": "our DFT code", "known_error": "In our tests on over 100 crystals, our DFT code's and VASP's mean charges of an element differed by 0.01 e in the median, and by about 0.3 e at most, in perchlorates, where our DFT code's match a calculation with all the electrons."}, "notes": ["Sites are numbered by element in the order of the structure's list, and are given only where an element's atoms differ by 0.05 e or more.", "A Bader charge is not an oxidation state: in a salt it's usually smaller, and in an alloy it also counts how the atoms share the space.", "Our own script averages the atoms' charges, and gives any maximum of the density on a bond between two like atoms of a non-metal or metalloid to those atoms.", "Electrons between the atoms, as in an electride, count as an atom's unless the density has a maximum there.", "The values leave out spin–orbit coupling."], "structure": {"cell": {"a": 4.36, "c": 10.093}, "sites": [["La", "2g", 0, 0.5, 0.2592], ["Rh", "1a", 0, 0, 0], ["Rh", "2g", 0, 0.5, 0.6204], ["Au", "1b", 0.5, 0.5, 0], ["Ge", "1c", 0.5, 0.5, 0.5], ["Ge", "1d", 0, 0, 0.5], ["Ge", "2g", 0, 0.5, 0.8624]], "relaxed_in": "r²SCAN", "starting_structure": "a calculated one from the Alexandria database"}, "values": {"mean_charges_e": {"La": 1.6, "Rh": -0.82, "Au": -0.77, "Ge": 0.01}, "charges_of_unlike_sites_e": {"Rh1": -0.57, "Rh2": -0.95}, "mean_basin_volumes_Å3": {"La": 21.1, "Rh": 20.2, "Au": 22.1, "Ge": 16.8}}, "ground_state": {"method": "r²SCAN", "program": "our DFT code", "energy_above_hull_meV_per_atom": 57, "magnetic_order": "none"}, "run_times": {"this_property": ["Our DFT code, r²SCAN single point with Bader charges (10 atoms, 486 k-points): 47 s on 4 vCPUs (AMD EPYC)."]}}